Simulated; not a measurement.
{"formula": "CrCoSi", "space_group": "Pnma", "property": "vacancy", "of": {"defect": "Cr vacancy", "charge": 0}, "method": {"name": "r²SCAN supercell, relaxed in a fixed cell", "program": "dft", "known_error": "In 25 pure metals the vacancy's energy was 0.3 eV from the measured one on average and up to 1.1 eV off, and five vacancies other than O's in compounds with a gap were 0.2 to 1.1 eV too low; no alloy or metallic compound was checked, and of magnetic compounds only two oxides, whose O vacancies were 0.3 and 0.9 eV too high."}, "notes": ["It is in an antiferromagnetic supercell of 96 atoms that repeats every 11.5 Å.", "In the compound the chemical potential of Cr is at most its element's, and wherever it is lower, the vacancy costs less by as much.", "This functional tends to spread holes that may really be localised, with a distortion and a deep level, and no starting structure was made to localise a single one.", "Only the neutral defect was calculated, though in a crystal with a gap a charged one may cost less.", "The remaining notes are on the crystal's structure and ground state.", "In an intermetallic compound, boride, carbide or silicide of a transition metal, the gap in r²SCAN can be too wide as well as too narrow.", "r²SCAN can choose the wrong magnetic order, or give one to a crystal that really has none."], "caution": "Some of these results are doubtful; see the notes after them.", "structure": {"cell": {"a": 5.824, "b": 3.672, "c": 6.71}, "sites": [["Cr", "4c", 0.0205, 0.25, 0.1838], ["Co", "4c", 0.1485, 0.25, 0.5598], ["Si", "4c", 0.2715, 0.25, 0.877]], "relaxed_in": "r²SCAN", "starting_structure": "a calculated one from the Materials Project"}, "values": {"formation_energy_with_its_atom_put_in_its_element_eV": 2.58, "the_same_with_no_atom_moved_eV": 2.83, "element_as": "antiferromagnetic bcc Cr (space group Im-3m)", "change_of_net_moment_muB": null}, "ground_state": {"method": "r²SCAN", "program": "dft", "energy_above_hull_meV_per_atom": 0, "magnetic_order": "antiferromagnetic"}, "notes_on_the_results": {"notes": ["Relaxing moves the nearest atoms: 5 Si by 0.12 Å inwards on average; 6 Co by 0.04 Å outwards on average.", "It has a net moment of 3.56 μB. This cell's electrons don't divide between the spins in whole numbers, as a lone defect's would, so its moment is unsure. The crystal's gap in r²SCAN is 0.36 eV, and the vacancy leaves 3.0 holes in the valence band or near it. Electrons or holes crowd the band of so small a cell, and an estimate of that, 0.11 eV, has been taken off the energy. Even so, the vacancy's energy can lie 0.5 eV from a lone one's.", "A learned potential (PET-OMat) gave DFT its first guess, and found no other low minimum by pushing the atoms around this vacancy."]}, "run_times": {"this_property": ["The learned potential PET-OMat, relaxations of a supercell with a vacancy (95 atoms, 1 defect position): 44 s on 16 vCPUs (AMD EPYC).", "r²SCAN relaxation in a fixed cell, 2 runs (2×2×2 k-mesh, spin-polarised, 4 steps): 87 s (96 atoms) and 88 s (95 atoms) on 16 vCPUs (AMD EPYC).", "r²SCAN single point, 4 runs (spin-polarised): from 11 s (12 atoms, 360 k-points) to 4.2 min (95 atoms, 45 k-points) on 16 vCPUs (AMD EPYC), summing to 6.5 min.", "r²SCAN single point (12 atoms, 64 k-points, spin-polarised): 19 s on 4 vCPUs (AMD EPYC).", "Together these used 2.7 vCPU-hours.", "Its runs, timed or not, include those on the perfect crystal, but not any shared ones behind its element's energy."]}}